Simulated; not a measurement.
{"formula": "C8H10N4", "space_group": "P2_1/c", "property": "electric field gradients and quadrupole couplings", "method": {"name": "r²SCAN+rVV10", "program": "dft", "known_error": "In our tests on 74 crystals, 83 quadrupole couplings of various elements lay typically 10% from the measured ones, and within 25% four times in five, though small ones can be far off."}, "notes": ["The gradients are for atoms at rest. Vzz is the tensor's principal value of largest size. A coupling is the size of eQVzz/h, for the isotope's tabulated quadrupole moment Q (Stone, IAEA, INDC(NDS)-0833, 2021). A site's number counts its element's sites in the structure's order.", "Our tests had no ²H, and no ¹⁴N in a molecule. Where water or a CH₃, NH₃ or NH₄ group turns, a measured coupling is an average, and can be far smaller.", "The remaining notes are on the crystal's structure and ground state.", "In a crystal of molecules, the gap in r²SCAN+rVV10 was typically 35 to 45% narrower than by G₀W₀ in our tests."], "values": {"sites": {"C1": {"Vzz_1e21_V_per_m2": 3.02, "asymmetry": 0.09}, "C2": {"Vzz_1e21_V_per_m2": 2.52, "asymmetry": 0.5}, "C3": {"Vzz_1e21_V_per_m2": 3.09, "asymmetry": 0.08}, "C4": {"Vzz_1e21_V_per_m2": 3.26, "asymmetry": 0.43}, "H1": {"Vzz_1e21_V_per_m2": 3.49, "asymmetry": 0.17, "isotope": "2H", "quadrupole_coupling_size_MHz": 0.241, "highest_NQR_line_MHz": 0.191}, "H2": {"Vzz_1e21_V_per_m2": 2.9, "asymmetry": 0.07, "isotope": "2H", "quadrupole_coupling_size_MHz": 0.2, "highest_NQR_line_MHz": 0.153}, "H3": {"Vzz_1e21_V_per_m2": 2.74, "asymmetry": 0.19, "isotope": "2H", "quadrupole_coupling_size_MHz": 0.189, "highest_NQR_line_MHz": 0.151}, "H4": {"Vzz_1e21_V_per_m2": 2.81, "asymmetry": 0.07, "isotope": "2H", "quadrupole_coupling_size_MHz": 0.194, "highest_NQR_line_MHz": 0.149}, "H5": {"Vzz_1e21_V_per_m2": 3.63, "asymmetry": 0.06, "isotope": "2H", "quadrupole_coupling_size_MHz": 0.251, "highest_NQR_line_MHz": 0.192}, "N1": {"Vzz_1e21_V_per_m2": -6.78, "asymmetry": 0.37, "Vzz_axis": "at 83° to the line to its nearest atom, an H", "isotope": "14N", "quadrupole_coupling_size_MHz": 3.35, "highest_NQR_line_MHz": 2.83}, "N2": {"Vzz_1e21_V_per_m2": -4.92, "asymmetry": 0.75, "Vzz_axis": "at 55° to the line to its nearest atom, an H", "isotope": "14N", "quadrupole_coupling_size_MHz": 2.43, "highest_NQR_line_MHz": 2.28}}}, "structure": {"cell": {"a": 4.96, "b": 7.568, "c": 9.628, "beta": 100.12}, "sites": [["C", "4e", 0.0718, 0.1186, 0.4035], ["C", "4e", 0.1553, 0.5089, 0.1371], ["C", "4e", 0.2254, 0.1096, 0.5382], ["C", "4e", 0.317, 0.5166, 0.2828], ["H", "4e", -0.0177, 0.5918, 0.3638], ["H", "4e", 0.1285, 0.2144, 0.3304], ["H", "4e", 0.2804, 0.5791, 0.486], ["H", "4e", 0.397, 0.1992, 0.5664], ["H", "4e", 0.3628, 0.5866, 0.7687], ["N", "4e", 0.1896, 0.5908, 0.3817], ["N", "4e", 0.4329, 0.5399, 0.6826]], "relaxed_in": "r²SCAN+rVV10", "starting_structure": "a measured one from the Crystallography Open Database"}, "ground_state": {"method": "r²SCAN+rVV10", "program": "dft", "energy_above_hull_meV_per_atom": 131, "magnetic_order": "none"}, "notes_on_the_results": {"notes": ["By Löwdin's projections, N1's p orbital along the axis of Vzz holds 1.66 electrons, and the two across it 1.29 each on average; N2's p orbital along the axis of Vzz holds 1.57 electrons, and the two across it 1.29 each on average. These counts move charge from anions to cations, so they compare only between sites with like neighbours, and to about 0.03 electron. In our tests such counts followed large changes of a gradient, but not always those of about 10%.", "The remaining notes are on the crystal's structure and ground state.", "Its volume ends 8% smaller than in the measured structure from which it began. The calculation leaves out thermal and zero-point expansion."]}, "run_times": {"this_property": ["r²SCAN+rVV10 single point with electric field gradients (44 atoms, 108 k-points): 11 s on 16 vCPUs (AMD EPYC).", "r²SCAN+rVV10 single point (44 atoms, 108 k-points): 16 s on 16 vCPUs (AMD EPYC).", "Together these used 7.2 vCPU-minutes."]}}